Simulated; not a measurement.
{"material": "amorphous Hf₀.₈Sr₀.₂O₁.₃₁N₀.₃₃ on 4H-SiC", "family": "amorphous insulators on GaN and silicon carbide", "design": {"channel": "4H-SiC", "host": "Hf", "guest": "Sr", "share": 0.2, "nitrogen": 0.2}, "what": "one periodic stack of amorphous Hf₀.₈Sr₀.₂O₁.₃₁N₀.₃₃ and 4H-SiC(0001), with two interfaces", "formula": "Hf29Sr7C120H24N14O56Si120", "method": "Quenched from the melt with the learned potential PET-MAD, and partly relaxed in r²SCAN with the channel's inner planes held. The barriers use this stack's line-up, HSE06 edges for the channel, and dielectric-dependent PBE0 edges for the vibrating glass. The channel is two mirrored halves, whose backs are capped with hydrogen and face each other across a gap.", "check_against_measurements": {"summary": "Barriers for holes were compared with 18 photoemission values from three groups, mostly of simple oxides on GaN. A change of insulator within one group's values was 0.63 eV off, against 1.03 eV for predicting no change, but among the metal oxides alone it was hardly better than predicting no change. Barriers for electrons failed the same check (1.6 eV off, no better than no change), and oxynitrides, the interface's own dipole and the other properties are unchecked.", "properties": {"barrier for holes": {"bar": "missed, with an error in a change of 0.63 eV, where 0.5 was allowed and predicting no change gives 1.03", "least_change_taken_as_resolved": "0.65 eV"}}, "failed": {"barrier for electrons": "an error in a change of 1.63 eV, against a bar of 0.50 and 1.60 for predicting no change"}}, "known_limit": "Against 12 measured cases on GaN and SiC, ten of this method's conduction edges were within about 0.8 eV, as often high as low. MgO's was about 3 eV too low, and that of an oxide of Al and Ti 1.5 eV too high. So a change in the barrier for electrons between insulators was no better than predicting none.", "caveats": ["By our own rule, a cell is partly crystallised if its cations' strongest Bragg peak is over half a perfect crystal's. Glassy ones have 0.15 to 0.4 of it, and some lie between.", "The hybrid's gaps of these glasses can miss those of real films by about 2 eV either way. Silica's is 9.9 eV against a measured 8.9 (Afanas'ev and Stesmans, 2000), and MgO's barriers on GaN are 2.3 eV for holes and 0.1 for electrons, against a measured 1.2 and 2.8 (Supardan and colleagues, 2019)."], "against_photoemission": "This very pair wasn't compared. In the check's HfO₂ on 4H-SiC, the insulator's conduction edge over the channel's valence edge is 0.23 eV above one group's measured value, and the barrier for holes is 0.57 eV above one group's measured value. Nitrogen moves the valence edge, and this design may miss by another amount.", "quench_ps": 13.8, "partly_crystallised": false, "strongest_bragg_peak_of_the_cations": 0.339, "barriers_ev": {"electrons": 0.614, "holes": 0.93}, "r2scan_gap_at_one_k_point_ev": 1.038, "largest_force_left_ev_angstrom": 0.095, "structure_from_learned_potential": {"lattice_angstrom": [[9.228, 5.328, 0.0], [-9.228, 5.328, 0.0], [0.0, 0.0, 44.2]], "sites_fractional": [["Si", 0.9987, 0.5043, 0.6199], ["Si", 0.161, 0.8339, 0.6188], ["Si", 0.0003, 0.0027, 0.6201], ["Si", 0.1693, 0.3357, 0.621], ["Si", 0.3306, 0.6696, 0.6217], ["Si", 0.3342, 0.1684, 0.6202], ["Si", 0.5012, 0.4989, 0.6221], ["Si", 0.6629, 0.8328, 0.6204], ["Si", 0.4891, 0.9956, 0.6211], ["Si", 0.6735, 0.3417, 0.6215], ["Si", 0.8333, 0.6693, 0.6198], ["Si", 0.8339, 0.167, 0.6111], ["C", 0.1658, 0.6675, 0.6056], ["C", 0.3292, 0.0015, 0.6052], ["C", 0.1675, 0.1695, 0.6061], ["C", 0.3347, 0.5027, 0.6077], ["C", 0.4977, 0.8334, 0.6063], ["C", 0.5023, 0.3343, 0.6066], ["C", 0.6644, 0.6665, 0.6067], ["C", 0.8317, 0.9983, 0.6051], ["C", 0.6646, 0.167, 0.6073], ["C", 0.8344, 0.5037, 0.605], ["C", 0.9965, 0.8358, 0.6052], ["C", 0.002, 0.3363, 0.6065], ["Si", 0.1667, 0.6671, 0.5631], ["Si", 0.3324, 0.0002, 0.563], ["Si", 0.1675, 0.1671, 0.5633], ["Si", 0.3342, 0.5007, 0.5639], ["Si", 0.4988, 0.8326, 0.5635], ["Si", 0.5005, 0.334, 0.5636], ["Si", 0.6656, 0.6659, 0.5635], ["Si", 0.8328, 0.9987, 0.562], ["Si", 0.6652, 0.1666, 0.5628], ["Si", 0.8334, 0.5012, 0.5629], ["Si", 0.9995, 0.8337, 0.5629], ["Si", 0.0014, 0.3347, 0.5624], ["C", 0.1667, 0.5, 0.5489], ["C", 0.3333, 0.8333, 0.5489], ["C", 0.1667, 1.0, 0.5489], ["C", 0.3333, 0.3333, 0.5489], ["C", 0.5, 0.6667, 0.5489], ["C", 0.5, 0.1667, 0.5489], ["C", 0.6667, 0.5, 0.5489], ["C", 0.8333, 0.8333, 0.5489], ["C", 0.6667, 1.0, 0.5489], ["C", 0.8333, 0.3333, 0.5489], ["C", 0.0, 0.6667, 0.5489], ["C", 0.0, 0.1667, 0.5489], ["Si", 0.1667, 0.5, 0.5061], ["Si", 0.3333, 0.8333, 0.5061], ["Si", 0.1667, 1.0, 0.5061], ["Si", 0.3333, 0.3333, 0.5061], ["Si", 0.5, 0.6667, 0.5061], ["Si", 0.5, 0.1667, 0.5061], ["Si", 0.6667, 0.5, 0.5061], ["Si", 0.8333, 0.8333, 0.5061], ["Si", 0.6667, 1.0, 0.5061], ["Si", 0.8333, 0.3333, 0.5061], ["Si", 0.0, 0.6667, 0.5061], ["Si", 0.0, 0.1667, 0.5061], ["C", 0.1667, 0.6667, 0.4918], ["C", 0.3333, 0.0, 0.4918], ["C", 0.1667, 0.1667, 0.4918], ["C", 0.3333, 0.5, 0.4918], ["C", 0.5, 0.8333, 0.4918], ["C", 0.5, 0.3333, 0.4918], ["C", 0.6667, 0.6667, 0.4918], ["C", 0.8333, 0.0, 0.4918], ["C", 0.6667, 0.1667, 0.4918], ["C", 0.8333, 0.5, 0.4918], ["C", 0.0, 0.8333, 0.4918], ["C", 0.0, 0.3333, 0.4918], ["Si", 0.1667, 0.6667, 0.4491], ["Si", 0.3333, 0.0, 0.4491], ["Si", 0.1667, 0.1667, 0.4491], ["Si", 0.3333, 0.5, 0.4491], ["Si", 0.5, 0.8333, 0.4491], ["Si", 0.5, 0.3333, 0.4491], ["Si", 0.6667, 0.6667, 0.4491], ["Si", 0.8333, 0.0, 0.4491], ["Si", 0.6667, 0.1667, 0.4491], ["Si", 0.8333, 0.5, 0.4491], ["Si", 0.0, 0.8333, 0.4491], ["Si", 0.0, 0.3333, 0.4491], ["C", 1.0, 0.5, 0.435], ["C", 0.1667, 0.8333, 0.435], ["C", 0.0, 0.0, 0.435], ["C", 0.1667, 0.3333, 0.435], ["C", 0.3333, 0.6667, 0.435], ["C", 0.3333, 0.1667, 0.435], ["C", 0.5, 0.5, 0.435], ["C", 0.6667, 0.8333, 0.435], ["C", 0.5, 1.0, 0.435], ["C", 0.6667, 0.3333, 0.435], ["C", 0.8333, 0.6667, 0.435], ["C", 0.8333, 0.1667, 0.435], ["Si", 1.0, 0.5, 0.3921], ["Si", 0.1667, 0.8333, 0.3921], ["Si", 0.0, 0.0, 0.3921], ["Si", 0.1667, 0.3333, 0.3921], ["Si", 0.3333, 0.6667, 0.3921], ["Si", 0.3333, 0.1667, 0.3921], ["Si", 0.5, 0.5, 0.3921], ["Si", 0.6667, 0.8333, 0.3921], ["Si", 0.5, 1.0, 0.3921], ["Si", 0.6667, 0.3333, 0.3921], ["Si", 0.8333, 0.6667, 0.3921], ["Si", 0.8333, 0.1667, 0.3921], ["C", 0.1667, 0.6667, 0.3779], ["C", 0.3333, 0.0, 0.3779], ["C", 0.1667, 0.1667, 0.3779], ["C", 0.3333, 0.5, 0.3779], ["C", 0.5, 0.8333, 0.3779], ["C", 0.5, 0.3333, 0.3779], ["C", 0.6667, 0.6667, 0.3779], ["C", 0.8333, 0.0, 0.3779], ["C", 0.6667, 0.1667, 0.3779], ["C", 0.8333, 0.5, 0.3779], ["C", 0.0, 0.8333, 0.3779], ["C", 0.0, 0.3333, 0.3779], ["H", 0.1667, 0.6667, 0.3537], ["H", 0.3333, 0.0, 0.3537], ["H", 0.1667, 0.1667, 0.3537], ["H", 0.3333, 0.5, 0.3537], ["H", 0.5, 0.8333, 0.3537], ["H", 0.5, 0.3333, 0.3537], ["H", 0.6667, 0.6667, 0.3537], ["H", 0.8333, 0.0, 0.3537], ["H", 0.6667, 0.1667, 0.3537], ["H", 0.8333, 0.5, 0.3537], ["H", 0.0, 0.8333, 0.3537], ["H", 0.0, 0.3333, 0.3537], ["Si", 0.0009, 0.5022, 0.9995], ["Si", 0.1681, 0.836, 0.0004], ["Si", 0.0031, 0.0028, 0.0003], ["Si", 0.166, 0.336, 0.9964], ["Si", 0.3343, 0.6657, 0.9991], ["Si", 0.3343, 0.1695, 0.0002], ["Si", 0.4992, 0.4989, 0.9983], ["Si", 0.6646, 0.8335, 0.0001], ["Si", 0.4975, 0.0013, 0.0011], ["Si", 0.6666, 0.3327, 0.0003], ["Si", 0.833, 0.6668, 0.0007], ["Si", 0.8325, 0.1672, 0.9998], ["C", 0.1684, 0.6685, 0.0135], ["C", 0.3323, 0.0014, 0.0147], ["C", 0.167, 0.1698, 0.0135], ["C", 0.3333, 0.4995, 0.0133], ["C", 0.4995, 0.8339, 0.0141], ["C", 0.501, 0.3348, 0.0141], ["C", 0.6662, 0.6676, 0.0136], ["C", 0.8332, 0.9998, 0.0135], ["C", 0.6664, 0.1666, 0.0145], ["C", 0.8336, 0.501, 0.0142], ["C", 0.0001, 0.8338, 0.0143], ["C", 0.9989, 0.3342, 0.0131], ["Si", 0.1671, 0.6668, 0.0566], ["Si", 0.333, 0.0002, 0.0572], ["Si", 0.1668, 0.1679, 0.0564], ["Si", 0.333, 0.4994, 0.0561], ["Si", 0.4998, 0.833, 0.0569], ["Si", 0.4999, 0.3338, 0.0567], ["Si", 0.6662, 0.6667, 0.0568], ["Si", 0.8334, 0.0, 0.0568], ["Si", 0.6668, 0.1669, 0.0571], ["Si", 0.8334, 0.5, 0.057], ["Si", 0.0001, 0.8335, 0.0571], ["Si", 0.0001, 0.3336, 0.0563], ["C", 0.1667, 0.5, 0.0711], ["C", 0.3333, 0.8333, 0.0711], ["C", 0.1667, 1.0, 0.0711], ["C", 0.3333, 0.3333, 0.0711], ["C", 0.5, 0.6667, 0.0711], ["C", 0.5, 0.1667, 0.0711], ["C", 0.6667, 0.5, 0.0711], ["C", 0.8333, 0.8333, 0.0711], ["C", 0.6667, 1.0, 0.0711], ["C", 0.8333, 0.3333, 0.0711], ["C", 0.0, 0.6667, 0.0711], ["C", 0.0, 0.1667, 0.0711], ["Si", 0.1667, 0.5, 0.1139], ["Si", 0.3333, 0.8333, 0.1139], ["Si", 0.1667, 1.0, 0.1139], ["Si", 0.3333, 0.3333, 0.1139], ["Si", 0.5, 0.6667, 0.1139], ["Si", 0.5, 0.1667, 0.1139], ["Si", 0.6667, 0.5, 0.1139], ["Si", 0.8333, 0.8333, 0.1139], ["Si", 0.6667, 1.0, 0.1139], ["Si", 0.8333, 0.3333, 0.1139], ["Si", 0.0, 0.6667, 0.1139], ["Si", 0.0, 0.1667, 0.1139], ["C", 0.1667, 0.6667, 0.1282], ["C", 0.3333, 0.0, 0.1282], ["C", 0.1667, 0.1667, 0.1282], ["C", 0.3333, 0.5, 0.1282], ["C", 0.5, 0.8333, 0.1282], ["C", 0.5, 0.3333, 0.1282], ["C", 0.6667, 0.6667, 0.1282], ["C", 0.8333, 0.0, 0.1282], ["C", 0.6667, 0.1667, 0.1282], ["C", 0.8333, 0.5, 0.1282], ["C", 0.0, 0.8333, 0.1282], ["C", 0.0, 0.3333, 0.1282], ["Si", 0.1667, 0.6667, 0.1709], ["Si", 0.3333, 0.0, 0.1709], ["Si", 0.1667, 0.1667, 0.1709], ["Si", 0.3333, 0.5, 0.1709], ["Si", 0.5, 0.8333, 0.1709], ["Si", 0.5, 0.3333, 0.1709], ["Si", 0.6667, 0.6667, 0.1709], ["Si", 0.8333, 0.0, 0.1709], ["Si", 0.6667, 0.1667, 0.1709], ["Si", 0.8333, 0.5, 0.1709], ["Si", 0.0, 0.8333, 0.1709], ["Si", 0.0, 0.3333, 0.1709], ["C", 1.0, 0.5, 0.185], ["C", 0.1667, 0.8333, 0.185], ["C", 0.0, 0.0, 0.185], ["C", 0.1667, 0.3333, 0.185], ["C", 0.3333, 0.6667, 0.185], ["C", 0.3333, 0.1667, 0.185], ["C", 0.5, 0.5, 0.185], ["C", 0.6667, 0.8333, 0.185], ["C", 0.5, 1.0, 0.185], ["C", 0.6667, 0.3333, 0.185], ["C", 0.8333, 0.6667, 0.185], ["C", 0.8333, 0.1667, 0.185], ["Si", 1.0, 0.5, 0.2279], ["Si", 0.1667, 0.8333, 0.2279], ["Si", 0.0, 0.0, 0.2279], ["Si", 0.1667, 0.3333, 0.2279], ["Si", 0.3333, 0.6667, 0.2279], ["Si", 0.3333, 0.1667, 0.2279], ["Si", 0.5, 0.5, 0.2279], ["Si", 0.6667, 0.8333, 0.2279], ["Si", 0.5, 1.0, 0.2279], ["Si", 0.6667, 0.3333, 0.2279], ["Si", 0.8333, 0.6667, 0.2279], ["Si", 0.8333, 0.1667, 0.2279], ["C", 0.1667, 0.6667, 0.2421], ["C", 0.3333, 0.0, 0.2421], ["C", 0.1667, 0.1667, 0.2421], ["C", 0.3333, 0.5, 0.2421], ["C", 0.5, 0.8333, 0.2421], ["C", 0.5, 0.3333, 0.2421], ["C", 0.6667, 0.6667, 0.2421], ["C", 0.8333, 0.0, 0.2421], ["C", 0.6667, 0.1667, 0.2421], ["C", 0.8333, 0.5, 0.2421], ["C", 0.0, 0.8333, 0.2421], ["C", 0.0, 0.3333, 0.2421], ["H", 0.1667, 0.6667, 0.2663], ["H", 0.3333, 0.0, 0.2663], ["H", 0.1667, 0.1667, 0.2663], ["H", 0.3333, 0.5, 0.2663], ["H", 0.5, 0.8333, 0.2663], ["H", 0.5, 0.3333, 0.2663], ["H", 0.6667, 0.6667, 0.2663], ["H", 0.8333, 0.0, 0.2663], ["H", 0.6667, 0.1667, 0.2663], ["H", 0.8333, 0.5, 0.2663], ["H", 0.0, 0.8333, 0.2663], ["H", 0.0, 0.3333, 0.2663], ["N", 0.145, 0.3651, 0.7284], ["O", 0.8278, 0.9817, 0.9071], ["Hf", 0.4498, 0.6122, 0.8025], ["Hf", 0.2279, 0.2687, 0.7554], ["O", 0.2163, 0.8024, 0.8414], ["Hf", 0.6708, 0.9496, 0.8703], ["O", 0.1574, 0.3407, 0.9603], ["O", 0.8693, 0.0675, 0.8504], ["N", 0.6172, 0.7658, 0.8471], ["O", 0.5126, 0.8351, 0.9062], ["O", 0.2169, 0.0671, 0.764], ["Sr", 0.7024, 0.1366, 0.6788], ["O", 0.2359, 0.9566, 0.7119], ["N", 0.6913, 0.3558, 0.6599], ["Hf", 0.1631, 0.178, 0.6838], ["O", 0.8185, 0.154, 0.9622], ["O", 0.6762, 0.8413, 0.6572], ["N", 0.707, 0.1121, 0.7647], ["O", 0.68, 0.2692, 0.8187], ["O", 0.2741, 0.5832, 0.826], ["Hf", 0.2336, 0.7134, 0.8008], ["Hf", 0.0339, 0.6731, 0.932], ["O", 0.8742, 0.3604, 0.8644], ["Hf", 0.9144, 0.1762, 0.7395], ["Hf", 0.2072, 0.0222, 0.9326], ["O", 0.3289, 0.993, 0.9025], ["N", 0.3609, 0.9236, 0.7844], ["O", 0.5499, 0.3447, 0.896], ["Hf", 0.6613, 0.2559, 0.8659], ["N", 0.0285, 0.064, 0.7198], ["Hf", 0.4583, 0.6234, 0.9327], ["O", 0.3325, 0.1618, 0.9635], ["O", 0.5025, 0.4859, 0.6597], ["O", 0.4972, 0.0032, 0.964], ["O", 0.8381, 0.6716, 0.657], ["Hf", 0.7012, 0.2998, 0.7491], ["Hf", 0.7363, 0.6345, 0.7514], ["O", 0.1708, 0.3363, 0.6583], ["O", 0.8869, 0.7474, 0.712], ["O", 0.1888, 0.1616, 0.9037], ["Hf", 0.527, 0.3321, 0.6861], ["O", 0.445, 0.4629, 0.8377], ["Hf", 0.0074, 0.0216, 0.8754], ["Hf", 0.6449, 0.0131, 0.9374], ["O", 0.095, 0.6509, 0.7097], ["N", 0.887, 0.358, 0.7259], ["Hf", 0.0934, 0.5193, 0.7415], ["Sr", 0.9884, 0.338, 0.9246], ["Hf", 0.8471, 0.8394, 0.9351], ["Sr", 0.2292, 0.0259, 0.8193], ["Sr", 0.8209, 0.8902, 0.8087], ["O", 0.3858, 0.4039, 0.7823], ["Hf", 0.8332, 0.8852, 0.6878], ["Hf", 0.6549, 0.4621, 0.9337], ["Hf", 0.3467, 0.2985, 0.8732], ["O", 0.5738, 0.8433, 0.7908], ["Hf", 0.5659, 0.0554, 0.8033], ["N", 0.7595, 0.9939, 0.7147], ["Hf", 0.886, 0.5549, 0.6866], ["O", 0.503, 0.2097, 0.7762], ["O", 0.6909, 0.4763, 0.7156], ["O", 0.3994, 0.4962, 0.8941], ["O", 0.1616, 0.1955, 0.8485], ["O", 0.6884, 0.1407, 0.9022], ["O", 0.6031, 0.7008, 0.7326], ["N", 0.9955, 0.0146, 0.6585], ["N", 0.4675, 0.9883, 0.6585], ["O", 0.3456, 0.6677, 0.9621], ["O", 0.8333, 0.6682, 0.9627], ["Hf", 0.3266, 0.832, 0.8814], ["O", 0.6421, 0.6213, 0.7926], ["O", 0.6704, 0.3342, 0.9633], ["O", 0.0471, 0.5777, 0.7821], ["O", 0.7069, 0.5104, 0.8456], ["O", 0.0051, 0.9929, 0.9628], ["O", 0.3461, 0.2921, 0.714], ["O", 0.3344, 0.1817, 0.6583], ["O", 0.0284, 0.1884, 0.7784], ["O", 0.9155, 0.8015, 0.7697], ["O", 0.8452, 0.5347, 0.9118], ["O", 0.9898, 0.5013, 0.6564], ["O", 0.6619, 0.8378, 0.9612], ["Hf", 0.5745, 0.3931, 0.8095], ["Hf", 0.601, 0.5982, 0.8679], ["N", 0.5122, 0.5061, 0.9596], ["O", 0.6684, 0.6676, 0.9122], ["O", 0.4439, 0.2273, 0.8431], ["O", 0.993, 0.8861, 0.8449], ["Hf", 0.3035, 0.841, 0.6824], ["Hf", 0.3864, 0.04, 0.7462], ["Hf", 0.058, 0.91, 0.7367], ["O", 0.3165, 0.6319, 0.7668], ["O", 0.4292, 0.8807, 0.7226], ["O", 0.0041, 0.5159, 0.9625], ["N", 0.5486, 0.0175, 0.8496], ["Hf", 0.5911, 0.8828, 0.7448], ["O", 0.1651, 0.8428, 0.9627], ["O", 0.3232, 0.6774, 0.659], ["O", 0.1483, 0.826, 0.6552], ["Sr", 0.9623, 0.6303, 0.8602], ["Sr", 0.3786, 0.551, 0.698], ["Sr", 0.0241, 0.3164, 0.8282], ["N", 0.1618, 0.6616, 0.901], ["N", 0.0115, 0.8577, 0.9101], ["O", 0.5495, 0.1874, 0.7159], ["O", 0.7372, 0.4689, 0.7744]]}, "structure_after_r2scan": {"lattice_angstrom": [[9.228, 5.328, 0.0], [-9.228, 5.328, 0.0], [0.0, 0.0, 44.2]], "sites_fractional": [["Si", 0.9986, 0.5031, 0.6195], ["Si", 0.1606, 0.8321, 0.6192], ["Si", 0.0003, 0.0041, 0.621], ["Si", 0.1688, 0.3351, 0.6211], ["Si", 0.331, 0.6672, 0.6214], ["Si", 0.3315, 0.1665, 0.6205], ["Si", 0.501, 0.496, 0.6226], ["Si", 0.663, 0.832, 0.6205], ["Si", 0.4879, 0.9939, 0.6212], ["Si", 0.6736, 0.3388, 0.6218], ["Si", 0.8326, 0.6689, 0.6195], ["Si", 0.8337, 0.1664, 0.6106], ["C", 0.1663, 0.6666, 0.6055], ["C", 0.3281, 0.0003, 0.6054], ["C", 0.1668, 0.169, 0.606], ["C", 0.3352, 0.5012, 0.6076], ["C", 0.4977, 0.8324, 0.6063], ["C", 0.5017, 0.3318, 0.6069], ["C", 0.6635, 0.6653, 0.6067], ["C", 0.8313, 0.998, 0.6052], ["C", 0.6641, 0.1652, 0.6072], ["C", 0.8336, 0.5028, 0.605], ["C", 0.9968, 0.836, 0.6055], ["C", 0.0017, 0.3353, 0.606], ["Si", 0.1668, 0.667, 0.5632], ["Si", 0.3319, 0.9998, 0.5632], ["Si", 0.1673, 0.1668, 0.5634], ["Si", 0.3345, 0.5003, 0.564], ["Si", 0.4988, 0.8323, 0.5636], ["Si", 0.5005, 0.3336, 0.5638], ["Si", 0.6651, 0.6655, 0.5637], ["Si", 0.8329, 0.9985, 0.5621], ["Si", 0.6651, 0.166, 0.5627], ["Si", 0.8331, 0.5011, 0.563], ["Si", 0.9998, 0.8341, 0.5632], ["Si", 0.0014, 0.3344, 0.5622], ["C", 0.1667, 0.5, 0.5489], ["C", 0.3333, 0.8333, 0.5489], ["C", 0.1667, 1.0, 0.5489], ["C", 0.3333, 0.3333, 0.5489], ["C", 0.5, 0.6667, 0.5489], ["C", 0.5, 0.1667, 0.5489], ["C", 0.6667, 0.5, 0.5489], ["C", 0.8333, 0.8333, 0.5489], ["C", 0.6667, 1.0, 0.5489], ["C", 0.8333, 0.3333, 0.5489], ["C", 0.0, 0.6667, 0.5489], ["C", 0.0, 0.1667, 0.5489], ["Si", 0.1667, 0.5, 0.5061], ["Si", 0.3333, 0.8333, 0.5061], ["Si", 0.1667, 1.0, 0.5061], ["Si", 0.3333, 0.3333, 0.5061], ["Si", 0.5, 0.6667, 0.5061], ["Si", 0.5, 0.1667, 0.5061], ["Si", 0.6667, 0.5, 0.5061], ["Si", 0.8333, 0.8333, 0.5061], ["Si", 0.6667, 1.0, 0.5061], ["Si", 0.8333, 0.3333, 0.5061], ["Si", 0.0, 0.6667, 0.5061], ["Si", 0.0, 0.1667, 0.5061], ["C", 0.1667, 0.6667, 0.4918], ["C", 0.3333, 0.0, 0.4918], ["C", 0.1667, 0.1667, 0.4918], ["C", 0.3333, 0.5, 0.4918], ["C", 0.5, 0.8333, 0.4918], ["C", 0.5, 0.3333, 0.4918], ["C", 0.6667, 0.6667, 0.4918], ["C", 0.8333, 0.0, 0.4918], ["C", 0.6667, 0.1667, 0.4918], ["C", 0.8333, 0.5, 0.4918], ["C", 0.0, 0.8333, 0.4918], ["C", 0.0, 0.3333, 0.4918], ["Si", 0.1667, 0.6667, 0.4491], ["Si", 0.3333, 0.0, 0.4491], ["Si", 0.1667, 0.1667, 0.4491], ["Si", 0.3333, 0.5, 0.4491], ["Si", 0.5, 0.8333, 0.4491], ["Si", 0.5, 0.3333, 0.4491], ["Si", 0.6667, 0.6667, 0.4491], ["Si", 0.8333, 0.0, 0.4491], ["Si", 0.6667, 0.1667, 0.4491], ["Si", 0.8333, 0.5, 0.4491], ["Si", 0.0, 0.8333, 0.4491], ["Si", 0.0, 0.3333, 0.4491], ["C", 1.0, 0.5, 0.435], ["C", 0.1667, 0.8333, 0.435], ["C", 0.0, 0.0, 0.435], ["C", 0.1667, 0.3333, 0.435], ["C", 0.3333, 0.6667, 0.435], ["C", 0.3333, 0.1667, 0.435], ["C", 0.5, 0.5, 0.435], ["C", 0.6667, 0.8333, 0.435], ["C", 0.5, 1.0, 0.435], ["C", 0.6667, 0.3333, 0.435], ["C", 0.8333, 0.6667, 0.435], ["C", 0.8333, 0.1667, 0.435], ["Si", 1.0, 0.5, 0.3921], ["Si", 0.1667, 0.8333, 0.3921], ["Si", 0.0, 0.0, 0.3921], ["Si", 0.1667, 0.3333, 0.3921], ["Si", 0.3333, 0.6667, 0.3921], ["Si", 0.3333, 0.1667, 0.3921], ["Si", 0.5, 0.5, 0.3921], ["Si", 0.6667, 0.8333, 0.3921], ["Si", 0.5, 1.0, 0.3921], ["Si", 0.6667, 0.3333, 0.3921], ["Si", 0.8333, 0.6667, 0.3921], ["Si", 0.8333, 0.1667, 0.3921], ["C", 0.1667, 0.6667, 0.3779], ["C", 0.3333, 0.0, 0.3779], ["C", 0.1667, 0.1667, 0.3779], ["C", 0.3333, 0.5, 0.3779], ["C", 0.5, 0.8333, 0.3779], ["C", 0.5, 0.3333, 0.3779], ["C", 0.6667, 0.6667, 0.3779], ["C", 0.8333, 0.0, 0.3779], ["C", 0.6667, 0.1667, 0.3779], ["C", 0.8333, 0.5, 0.3779], ["C", 0.0, 0.8333, 0.3779], ["C", 0.0, 0.3333, 0.3779], ["H", 0.1667, 0.6667, 0.3537], ["H", 0.3333, 0.0, 0.3537], ["H", 0.1667, 0.1667, 0.3537], ["H", 0.3333, 0.5, 0.3537], ["H", 0.5, 0.8333, 0.3537], ["H", 0.5, 0.3333, 0.3537], ["H", 0.6667, 0.6667, 0.3537], ["H", 0.8333, 0.0, 0.3537], ["H", 0.6667, 0.1667, 0.3537], ["H", 0.8333, 0.5, 0.3537], ["H", 0.0, 0.8333, 0.3537], ["H", 0.0, 0.3333, 0.3537], ["Si", 0.0012, 0.5003, 0.9996], ["Si", 0.1687, 0.8339, 0.0006], ["Si", 0.0039, 0.0013, 0.0007], ["Si", 0.1671, 0.3348, 0.9968], ["Si", 0.3356, 0.6642, 0.9992], ["Si", 0.3348, 0.1676, 0.0004], ["Si", 0.5001, 0.4973, 0.9988], ["Si", 0.6657, 0.8323, 0.0005], ["Si", 0.4983, 0.9996, 0.0011], ["Si", 0.6674, 0.3308, 0.001], ["Si", 0.8335, 0.6648, 0.0011], ["Si", 0.8328, 0.1652, 0.0001], ["C", 0.1691, 0.6667, 0.0135], ["C", 0.333, 0.9997, 0.0147], ["C", 0.1679, 0.1687, 0.0136], ["C", 0.3339, 0.4982, 0.0135], ["C", 0.5002, 0.8328, 0.0141], ["C", 0.5014, 0.3328, 0.0143], ["C", 0.667, 0.6665, 0.0139], ["C", 0.8344, 0.9988, 0.0138], ["C", 0.6668, 0.1648, 0.0147], ["C", 0.8344, 0.4994, 0.0144], ["C", 0.0009, 0.8323, 0.0144], ["C", 0.9994, 0.3327, 0.0131], ["Si", 0.1673, 0.6665, 0.0566], ["Si", 0.3331, 0.9998, 0.0571], ["Si", 0.167, 0.1677, 0.0564], ["Si", 0.3332, 0.4991, 0.0562], ["Si", 0.4999, 0.8328, 0.0569], ["Si", 0.4998, 0.3334, 0.0568], ["Si", 0.6663, 0.6665, 0.0568], ["Si", 0.8335, 0.9998, 0.0568], ["Si", 0.6668, 0.1664, 0.0571], ["Si", 0.8336, 0.4998, 0.057], ["Si", 0.0002, 0.8331, 0.0571], ["Si", 0.0, 0.3332, 0.0562], ["C", 0.1667, 0.5, 0.0711], ["C", 0.3333, 0.8333, 0.0711], ["C", 0.1667, 1.0, 0.0711], ["C", 0.3333, 0.3333, 0.0711], ["C", 0.5, 0.6667, 0.0711], ["C", 0.5, 0.1667, 0.0711], ["C", 0.6667, 0.5, 0.0711], ["C", 0.8333, 0.8333, 0.0711], ["C", 0.6667, 1.0, 0.0711], ["C", 0.8333, 0.3333, 0.0711], ["C", 0.0, 0.6667, 0.0711], ["C", 0.0, 0.1667, 0.0711], ["Si", 0.1667, 0.5, 0.1139], ["Si", 0.3333, 0.8333, 0.1139], ["Si", 0.1667, 1.0, 0.1139], ["Si", 0.3333, 0.3333, 0.1139], ["Si", 0.5, 0.6667, 0.1139], ["Si", 0.5, 0.1667, 0.1139], ["Si", 0.6667, 0.5, 0.1139], ["Si", 0.8333, 0.8333, 0.1139], ["Si", 0.6667, 1.0, 0.1139], ["Si", 0.8333, 0.3333, 0.1139], ["Si", 0.0, 0.6667, 0.1139], ["Si", 0.0, 0.1667, 0.1139], ["C", 0.1667, 0.6667, 0.1282], ["C", 0.3333, 0.0, 0.1282], ["C", 0.1667, 0.1667, 0.1282], ["C", 0.3333, 0.5, 0.1282], ["C", 0.5, 0.8333, 0.1282], ["C", 0.5, 0.3333, 0.1282], ["C", 0.6667, 0.6667, 0.1282], ["C", 0.8333, 0.0, 0.1282], ["C", 0.6667, 0.1667, 0.1282], ["C", 0.8333, 0.5, 0.1282], ["C", 0.0, 0.8333, 0.1282], ["C", 0.0, 0.3333, 0.1282], ["Si", 0.1667, 0.6667, 0.1709], ["Si", 0.3333, 0.0, 0.1709], ["Si", 0.1667, 0.1667, 0.1709], ["Si", 0.3333, 0.5, 0.1709], ["Si", 0.5, 0.8333, 0.1709], ["Si", 0.5, 0.3333, 0.1709], ["Si", 0.6667, 0.6667, 0.1709], ["Si", 0.8333, 0.0, 0.1709], ["Si", 0.6667, 0.1667, 0.1709], ["Si", 0.8333, 0.5, 0.1709], ["Si", 0.0, 0.8333, 0.1709], ["Si", 0.0, 0.3333, 0.1709], ["C", 1.0, 0.5, 0.185], ["C", 0.1667, 0.8333, 0.185], ["C", 0.0, 0.0, 0.185], ["C", 0.1667, 0.3333, 0.185], ["C", 0.3333, 0.6667, 0.185], ["C", 0.3333, 0.1667, 0.185], ["C", 0.5, 0.5, 0.185], ["C", 0.6667, 0.8333, 0.185], ["C", 0.5, 1.0, 0.185], ["C", 0.6667, 0.3333, 0.185], ["C", 0.8333, 0.6667, 0.185], ["C", 0.8333, 0.1667, 0.185], ["Si", 1.0, 0.5, 0.2279], ["Si", 0.1667, 0.8333, 0.2279], ["Si", 0.0, 0.0, 0.2279], ["Si", 0.1667, 0.3333, 0.2279], ["Si", 0.3333, 0.6667, 0.2279], ["Si", 0.3333, 0.1667, 0.2279], ["Si", 0.5, 0.5, 0.2279], ["Si", 0.6667, 0.8333, 0.2279], ["Si", 0.5, 1.0, 0.2279], ["Si", 0.6667, 0.3333, 0.2279], ["Si", 0.8333, 0.6667, 0.2279], ["Si", 0.8333, 0.1667, 0.2279], ["C", 0.1667, 0.6667, 0.2421], ["C", 0.3333, 0.0, 0.2421], ["C", 0.1667, 0.1667, 0.2421], ["C", 0.3333, 0.5, 0.2421], ["C", 0.5, 0.8333, 0.2421], ["C", 0.5, 0.3333, 0.2421], ["C", 0.6667, 0.6667, 0.2421], ["C", 0.8333, 0.0, 0.2421], ["C", 0.6667, 0.1667, 0.2421], ["C", 0.8333, 0.5, 0.2421], ["C", 0.0, 0.8333, 0.2421], ["C", 0.0, 0.3333, 0.2421], ["H", 0.1667, 0.6667, 0.2663], ["H", 0.3333, 0.0, 0.2663], ["H", 0.1667, 0.1667, 0.2663], ["H", 0.3333, 0.5, 0.2663], ["H", 0.5, 0.8333, 0.2663], ["H", 0.5, 0.3333, 0.2663], ["H", 0.6667, 0.6667, 0.2663], ["H", 0.8333, 0.0, 0.2663], ["H", 0.6667, 0.1667, 0.2663], ["H", 0.8333, 0.5, 0.2663], ["H", 0.0, 0.8333, 0.2663], ["H", 0.0, 0.3333, 0.2663], ["N", 0.1513, 0.3474, 0.7261], ["O", 0.8293, 0.9748, 0.9073], ["Hf", 0.4767, 0.6137, 0.8086], ["Hf", 0.2329, 0.2527, 0.7569], ["O", 0.2277, 0.7826, 0.8396], ["Hf", 0.6758, 0.9318, 0.8704], ["O", 0.1615, 0.3405, 0.9607], ["O", 0.8727, 0.0476, 0.85], ["N", 0.6229, 0.743, 0.8482], ["O", 0.514, 0.8264, 0.9063], ["O", 0.2201, 0.0498, 0.7644], ["Sr", 0.7008, 0.1151, 0.6799], ["O", 0.2369, 0.9368, 0.7129], ["N", 0.693, 0.3471, 0.6602], ["Hf", 0.1612, 0.185, 0.6858], ["O", 0.818, 0.1499, 0.9626], ["O", 0.6778, 0.8427, 0.6573], ["N", 0.7093, 0.0986, 0.7644], ["O", 0.6894, 0.2542, 0.8189], ["O", 0.2782, 0.5601, 0.8255], ["Hf", 0.247, 0.6912, 0.7987], ["Hf", 0.0381, 0.6694, 0.9319], ["O", 0.8839, 0.3464, 0.8649], ["Hf", 0.9057, 0.1471, 0.7405], ["Hf", 0.2117, 0.0178, 0.9331], ["O", 0.3299, 0.9905, 0.9009], ["N", 0.3745, 0.9061, 0.7839], ["O", 0.5575, 0.3424, 0.8963], ["Hf", 0.6693, 0.2469, 0.8661], ["N", 0.0277, 0.0472, 0.7201], ["Hf", 0.456, 0.6139, 0.9327], ["O", 0.3345, 0.1595, 0.9637], ["O", 0.503, 0.4783, 0.66], ["O", 0.4997, 0.0003, 0.9639], ["O", 0.8339, 0.6712, 0.6567], ["Hf", 0.6984, 0.2811, 0.7487], ["Hf", 0.7401, 0.6177, 0.7512], ["O", 0.1698, 0.3381, 0.6581], ["O", 0.8858, 0.7336, 0.7118], ["O", 0.1895, 0.1555, 0.9045], ["Hf", 0.5206, 0.3111, 0.6859], ["O", 0.458, 0.4497, 0.8394], ["Hf", 0.0136, 0.0093, 0.876], ["Hf", 0.6467, 0.0072, 0.9377], ["O", 0.0795, 0.6314, 0.7085], ["N", 0.8771, 0.3242, 0.7236], ["Hf", 0.073, 0.4833, 0.736], ["Sr", 0.9893, 0.3304, 0.9248], ["Hf", 0.8501, 0.8366, 0.9361], ["Sr", 0.2392, 0.0091, 0.8201], ["Sr", 0.8394, 0.8737, 0.8094], ["O", 0.3891, 0.3791, 0.7844], ["Hf", 0.835, 0.8746, 0.6879], ["Hf", 0.6596, 0.4596, 0.9349], ["Hf", 0.3518, 0.2846, 0.874], ["O", 0.6061, 0.8534, 0.7953], ["Hf", 0.5767, 0.0404, 0.8043], ["N", 0.7521, 0.9661, 0.7167], ["Hf", 0.8766, 0.5461, 0.6847], ["O", 0.5073, 0.1925, 0.7766], ["O", 0.6885, 0.4593, 0.7153], ["O", 0.4027, 0.4824, 0.8945], ["O", 0.1687, 0.1782, 0.8485], ["O", 0.6912, 0.1354, 0.9028], ["O", 0.6071, 0.6833, 0.7335], ["N", 0.9943, 0.0198, 0.6593], ["N", 0.4663, 0.9881, 0.6587], ["O", 0.3493, 0.6644, 0.9623], ["O", 0.8336, 0.6634, 0.963], ["Hf", 0.3348, 0.8288, 0.8813], ["O", 0.6498, 0.6051, 0.7928], ["O", 0.6731, 0.3318, 0.9641], ["O", 0.0678, 0.5451, 0.7785], ["O", 0.7156, 0.4896, 0.8462], ["O", 0.0059, 0.9904, 0.9633], ["O", 0.349, 0.2747, 0.715], ["O", 0.3285, 0.1783, 0.6584], ["O", 0.0325, 0.1716, 0.7784], ["O", 0.9242, 0.7799, 0.7697], ["O", 0.8487, 0.5318, 0.9115], ["O", 0.9895, 0.4983, 0.6557], ["O", 0.6651, 0.8359, 0.9617], ["Hf", 0.5789, 0.3753, 0.8095], ["Hf", 0.6138, 0.5777, 0.8702], ["N", 0.5147, 0.5029, 0.9601], ["O", 0.67, 0.661, 0.9134], ["O", 0.4518, 0.2129, 0.8436], ["O", 0.0039, 0.8708, 0.8463], ["Hf", 0.3061, 0.8335, 0.6819], ["Hf", 0.3884, 0.0217, 0.7467], ["Hf", 0.0593, 0.8941, 0.7361], ["O", 0.3808, 0.6541, 0.7702], ["O", 0.4283, 0.8578, 0.7217], ["O", 0.0041, 0.512, 0.9625], ["N", 0.553, 0.0029, 0.8509], ["Hf", 0.5782, 0.8526, 0.7485], ["O", 0.1669, 0.8392, 0.9628], ["O", 0.3266, 0.6733, 0.6588], ["O", 0.1494, 0.8221, 0.6556], ["Sr", 0.9741, 0.6131, 0.8597], ["Sr", 0.3941, 0.5547, 0.6983], ["Sr", 0.0298, 0.2998, 0.8277], ["N", 0.1699, 0.6597, 0.9015], ["N", 0.0144, 0.8532, 0.9112], ["O", 0.5465, 0.1696, 0.7158], ["O", 0.743, 0.4521, 0.774]]}, "definitions": "The barrier for holes is the channel's valence edge less the insulator's, and that for electrons is the insulator's conduction edge less the channel's. By our own rule, the glass's valence edge passes over one filled level for every 20 anions, which in oxides usually puts it 0.2 to 0.7 eV under the highest, and with nitrogen can put it further. Its conduction edge passes over up to as many empty levels that are spread over fewer than ten atoms.", "run_times": ["r²SCAN and HSE06 on the channel's crystal (8 atoms): 8 s on 16 vCPUs (Intel Xeon).", "melt, quench and vibrations of the glass with PET-MAD, 6 runs (105 atoms): 1,721 to 2,619 s each on 4 vCPUs (AMD EPYC).", "r²SCAN relaxation of the glass in the DFT code, 6 runs (105 atoms): 203 to 1,195 s each on 16 vCPUs (AMD EPYC, Intel Xeon).", "levels of the glass in the DFT code, once with HSE06 and twice with dielectric-dependent PBE0, 6 runs (105 atoms): 638 to 1,924 s each on 16 vCPUs (AMD EPYC, Intel Xeon).", "melt and quench of the insulator on the channel with PET-MAD, 10 runs (274 atoms): 914 to 1,472 s each on 16 vCPUs (AMD EPYC, Intel Xeon).", "r²SCAN relaxation of the stack in the DFT code, 10 runs (370 atoms): 238 to 1,042 s each on 16 vCPUs (AMD EPYC, Intel Xeon)."]}